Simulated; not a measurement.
{"formula": "Sr2SmCu2TaO8", "space_group": "P4/mmm", "property": "magnetic ground state among collinear orders", "method": {"name": "r²SCAN", "program": "our DFT code", "known_error": "On insulators without a U in our tests, it told rightly whether a magnet has a net moment or is an antiferromagnet in 124 of 135, missed measured ordered moments by 0.4 μB on average, and gave an order to 9 of 22 that really have none. Its competing phases and elements may have used one too. Put on one zero, their energies agreed within 0.13 meV per atom in nine of ten, but about one magnetic run in fifty ended in another state."}, "notes": ["The moments are spins alone, and a site's is that within a sphere whose radius is about 0.4 of its atom's shortest bond.", "The values with spin–orbit coupling rest on a further run, with no atom moved and the spins started along c. All the others leave it out. That run, and the one without it on the same k-points, are VASP's in r²SCAN, since our DFT code can't add it with our PAW files that hold 4f electrons in the core. VASP's hold them there too.", "A real form can lie above another if it is made at high pressure or temperature. DFT can also misrank two forms, as r²SCAN puts rutile above anatase, and hcp Co above bcc.", "Sm is calculated as trivalent, with its 4f electrons held in the core, so their moment and levels are left out. Its PAW file is pslibrary's, regenerated with an added f projector that was set by agreement with VASP.", "Sm's empty 4f level may really lie below the conduction band, and narrow the gap.", "The ground state's values with spin–orbit coupling are our DFT code's without it, plus the changes that VASP finds in r²SCAN, since our DFT code can't add it with our PAW files that hold 4f electrons in the core."], "caution": "Some of these results are doubtful; see the notes after them.", "values": {"magnetic_order_without_4f_moments": "antiferromagnetic", "kind_of_order_is_decided_in_this_method": true, "net_moment_without_4f_moments_μB_per_formula_unit": 0.0, "site_moments_without_4f_moments_μB": {"Cu": [0.51, -0.51]}, "with_spin_orbit": {"sizes_of_spin_moments_without_4f_moments_μB": {"Cu": 0.51}}, "without_it_on_the_same_k_points": {"sizes_of_spin_moments_without_4f_moments_μB": {"Cu": 0.51}}, "list_of_orders": [{"order": "the ground state's order (spins opposed in all of the Cu–Cu pairs at 3.26 Å, all at 3.90 Å and all at 8.35 Å)", "energy_meV_per_magnetic_atom": -83}, {"order": "spins opposed in all of the Cu–Cu pairs at 3.26 Å, all at 3.90 Å and none at 8.35 Å", "energy_meV_per_magnetic_atom": -83}, {"order": "spins opposed in none of the Cu–Cu pairs at 3.26 Å, all at 3.90 Å and all at 8.35 Å", "energy_meV_per_magnetic_atom": -73}, {"order": "spins opposed in none of the Cu–Cu pairs at 3.26 Å, all at 3.90 Å and none at 8.35 Å", "energy_meV_per_magnetic_atom": -72}, {"order": "no moments", "energy_meV_per_magnetic_atom": 0}]}, "structure": {"cell": {"a": 3.905, "c": 11.61}, "sites": [["Sr", "2g", 0, 0, 0.2998], ["Sm", "1a", 0, 0, 0], ["Cu", "2h", 0.5, 0.5, 0.141], ["Ta", "1d", 0.5, 0.5, 0.5], ["O", "2e", 0, 0.5, 0.5], ["O", "2h", 0.5, 0.5, 0.331], ["O", "4i", 0, 0.5, 0.1291]], "relaxed_in": "r²SCAN", "starting_structure": "a calculated one from the Materials Project"}, "ground_state": {"method": "r²SCAN", "program": "our DFT code", "energy_above_hull_meV_per_atom": 20}, "notes_on_the_results": {"notes": ["By their coarse meshes of k-points, the list's energies can be several meV off.", "The crystal lies 20 meV per atom above another structure of this formula, one from the Materials Project in space group I4/mcm.", "Spins are opposed in all of the Cu–Cu pairs at 3.27 Å and in all at 3.91 Å. The spins form (112) layers 1.1 to 1.4 Å apart, two up and two down. The pairs that O bridges at over 140° are Cu–O–Cu at 3.91 Å (172°), all opposed.", "This is the lowest state found from 12 collinear starts. The list's distances and energies, per Cu, are from rougher runs with fewer k-points, on the structure relaxed from parallel spins. With the two compared states relaxed and with the full k-points, this state lies 83 meV per Cu below the state without moments. In the list, the state at 0 is a metal.", "Without a U, the gap in r²SCAN of a compound with moments on an open d shell can be several times too narrow."]}}